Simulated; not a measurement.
{"formula": "Sb2S3", "space_group": "Pnma", "property": "dielectric response", "method": {"name": "r²SCAN perturbation theory for the field, and r²SCAN+rVV10 finite displacements for the vibrations, at 0 K", "program": "our DFT code", "known_error": "In our tests against measurements, in r²SCAN, electronic permittivities of main-group and closed-shell compounds were typically 4% too high (65 crystals), and static ones over 40 were from 6 to 130% too high, the largest worst (8, mostly measured at room temperature)."}, "notes": ["In our tests on crystals that have gaps under 1.5 eV and no Pb or Bi, the electronic permittivity was up to 40% off.", "The indices and the reflectance, at normal incidence, hold well below the gap and above the vibrations, and the polarisability is by Clausius and Mossotti's relation. A single permittivity is a mean over directions, and the single index and the reflectance follow from the mean electronic permittivity. The principal indices are listed lowest first, and the birefringence is their spread.", "Tensors have x along a and y in the plane of a and b, and a Born tensor is that of the atom at its site's listed position, with a row for each direction of the field. An element's sites are numbered in the structure's order.", "The listed frequencies are harmonic, at Γ and transverse, with each degenerate set given once. Stability away from Γ wasn't calculated.", "The values leave out spin–orbit coupling.", "The remaining notes are on the crystal's structure and ground state.", "The gap in r²SCAN+rVV10 is typically 20 to 30% too narrow, by our tests."], "caution": "The crystal's structure or ground state is in some doubt; see the notes after the results.", "structure": {"cell": {"a": 11.479, "b": 3.842, "c": 11.214}, "sites": [["Sb", "4c", 0.0289, 0.25, 0.1732], ["Sb", "4c", 0.3526, 0.25, 0.965], ["S", "4c", 0.0496, 0.25, 0.6223], ["S", "4c", 0.2046, 0.25, 0.3091], ["S", "4c", 0.376, 0.25, 0.5608]], "relaxed_in": "r²SCAN+rVV10", "starting_structure": "a measured one from the Crystallography Open Database"}, "values": {"static_permittivity": 67.8, "electronic_permittivity": 11.2, "ionic_permittivity": 56.7, "refractive_index": 3.34, "principal_refractive_indices": [2.78, 3.484, 3.69], "birefringence": 0.909, "reflectance_below_the_gap": 0.291, "electronic_polarisability_Å3_per_formula_unit": 22.8, "static_permittivity_tensor": [[11.0, 0, 0], [0, 116, 0], [0, 0, 76.1]], "electronic_permittivity_tensor": [[7.73, 0, 0], [0, 13.6, 0], [0, 0, 12.1]], "born_charges_e": [{"site": "Sb1", "mean": 4.43, "tensor": [[1.88, 0, -0.04], [0, 5.19, 0], [1.42, 0, 6.21]]}, {"site": "Sb2", "mean": 4.48, "tensor": [[2.73, 0, 0.32], [0, 6.79, 0], [0.53, 0, 3.91]]}, {"site": "S1", "mean": -3.06, "tensor": [[-2.0, 0, 0.83], [0, -3.82, 0], [0.9, 0, -3.36]]}, {"site": "S2", "mean": -2.75, "tensor": [[-1.3, 0, -0.03], [0, -3.71, 0], [-1.2, 0, -3.24]]}, {"site": "S3", "mean": -3.1, "tensor": [[-1.31, 0, -0.32], [0, -4.45, 0], [-0.3, 0, -3.53]]}], "infrared_active_frequencies_cm-1": [32, 44, 48, 64, 68, 76, 84, 111, 125, 130, 208, 208, 210, 228, 247, 250, 267, 272, 306, 315, 331, 344], "permittivity_that_each_adds": [0.15, 6.47, 16.8, 0.09, 0.0, 0.3, 11.4, 16.8, 1.62, 0.01, 0.24, 1.11, 0.01, 0.64, 0.2, 0.29, 0.37, 0.02, 0.01, 0.0, 0.18, 0.01], "other_optical_frequencies_cm-1": [24, 38, 40, 47, 50, 52, 61, 62, 73, 90, 105, 116, 121, 121, 127, 158, 160, 189, 190, 193, 193, 202, 205, 208, 225, 237, 238, 257, 257, 285, 298, 302, 312, 315, 316], "highest_polar_longitudinal_frequency_cm-1": 345}, "measured": ["Measured: electronic permittivity 7.2 (in the basal plane, 320 K, infrared reflectance).", "Measured: electronic permittivity 9.5 (along c, 320 K, infrared reflectance).", "Measured: refractive index 4.49 (stibnite, single crystal, at 589 nm, smaller of two measured principal indices).", "Measured: refractive index 3.308 (at 1550 nm, crystalline state, ellipsometry).", "Measured: size of the birefringence 0.37 (stibnite, single crystal, at 431 nm, difference of two measured principal indices).", "Measured: size of the birefringence 0.22 (stibnite, single crystal, at 656 nm, difference of two measured principal indices).", "Measured: size of the birefringence 0.75 (stibnite, single crystal, at 589 nm, difference of two measured principal indices).", "Measured: static permittivity 15 (in the basal plane)."], "ground_state": {"method": "r²SCAN+rVV10", "program": "our DFT code", "energy_above_hull_meV_per_atom": 0, "magnetic_order": "none"}, "notes_on_the_results": {"notes": ["Of the 56.7 that the ions add to the mean permittivity, 16.8 comes from the vibration at 48 cm⁻¹ (kinetic energy 90% Sb), 16.8 from that at 111 cm⁻¹ (72% S and 28% Sb) and 11.4 from that at 84 cm⁻¹ (62% Sb and 38% S). The lowest vibration that adds 0.1 or more is at 32 cm⁻¹ (73% Sb and 27% S), and adds 0.15. The polar vibrations' mean frequency, weighted by what each adds and taken over inverse squares, is 63 cm⁻¹.", "The lowest optical vibration's kinetic energy is 84% Sb and 16% S, and the highest one's 80% S and 20% Sb.", "The structure's symmetry forbids piezoelectricity.", "The remaining notes are on the crystal's structure and ground state.", "Only estimates put some other structures of this formula higher, so one may still be lower. They rest partly on a stored DFT result in ABINIT's r²SCAN, shifted by a fit to the scale of our DFT code's r²SCAN+rVV10, and partly on a structure that a learned potential relaxed, and DFT didn't."]}, "run_times": {"this_property": ["Our DFT code, r²SCAN+rVV10 finite-difference Γ-point phonons with their ground state (20 atoms, 32 k-points): 7.3 min on 16 vCPUs (Intel Xeon).", "Our DFT code, r²SCAN DFPT permittivity and Born charges with their ground state (20 atoms, 32 k-points, 160-point k-mesh for the field's response in a reduced basis): 21 min on 16 vCPUs (Intel Xeon).", "Together these used 7.4 vCPU-hours."]}}